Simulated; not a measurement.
{"formula": "C12H22Au2Cl6F4P2", "space_group": "C2/m", "property": "Bader charges", "method": {"name": "r²SCAN+rVV10, with Bader's analysis of the density", "program": "our DFT code", "known_error": "In our tests on over 100 crystals, our DFT code's and VASP's mean charges of an element differed by 0.01 e in the median, and by about 0.3 e at most, in perchlorates, where our DFT code's match a calculation with all the electrons."}, "notes": ["Sites are numbered by element in the order of the structure's list, and are given only where an element's atoms differ by 0.05 e or more.", "A Bader charge is not an oxidation state: in a salt it's usually smaller, and in an alloy it also counts how the atoms share the space.", "Our own script averages the atoms' charges, and gives any maximum of the density on a bond between two like atoms of a non-metal or metalloid to those atoms.", "The values leave out spin–orbit coupling.", "The remaining notes are on the crystal's structure and ground state.", "In a crystal of molecules, the gap in r²SCAN+rVV10 was typically 35 to 45% narrower than by G₀W₀ in our tests."], "structure": {"cell": {"a": 19.622, "b": 6.975, "c": 8.484, "beta": 92.39}, "sites": [["Au", "4i", 0.1439, 0, 0.8338], ["C", "4g", 0, 0.1836, 0], ["C", "4i", 0.0536, 0, 0.3566], ["C", "4i", 0.1068, 0, 0.2297], ["C", "4i", 0.3289, 0, 0.3219], ["C", "8j", 0.1512, 0.1808, 0.2437], ["P", "4i", 0.0712, 0, 0.0246], ["H", "4i", 0.0818, 0, 0.4706], ["H", "8j", 0.0215, 0.1274, 0.3518], ["H", "8j", 0.121, 0.3118, 0.2303], ["H", "8j", 0.1755, 0.1824, 0.3619], ["H", "8j", 0.1911, 0.1822, 0.1578], ["H", "8j", 0.197, 0.3698, 0.6438], ["Cl", "4i", 0.2214, 0, 0.639], ["Cl", "4i", 0.3313, 0, 0.1118], ["Cl", "4i", 0.4116, 0, 0.4152], ["F", "8j", 0.007, 0.299, 0.874]], "relaxed_in": "r²SCAN+rVV10", "starting_structure": "a measured one from the Crystallography Open Database"}, "values": {"mean_charges_e": {"Au": 0.13, "C": 0.02, "P": 1.52, "H": 0.06, "Cl": -0.35, "F": -0.67}, "charges_of_unlike_sites_e": {"C1": 0.38, "C2": -0.03, "C3": -0.36, "C4": 0.2, "C5": -0.04, "H1": 0.04, "H2": 0.04, "H3": 0.03, "H4": 0.06, "H5": 0.03, "H6": 0.15, "Cl1": -0.55, "Cl2": -0.26, "Cl3": -0.24}, "mean_basin_volumes_Å3": {"Au": 31.4, "C": 8.6, "P": 11.2, "H": 6.4, "Cl": 31.3, "F": 14.5}}, "ground_state": {"method": "r²SCAN+rVV10", "program": "our DFT code", "energy_above_hull_meV_per_atom": 184, "magnetic_order": "none"}, "run_times": {"this_property": ["Our DFT code, r²SCAN+rVV10 single point with Bader charges (48 atoms, 72 k-points): 17 s on 16 vCPUs (AMD EPYC)."]}}